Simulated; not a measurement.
{"property": "core-level binding energies and their shifts (XPS)", "surface": "bare Ru(0001)", "species": "SiH3(NiPr2) ((diisopropylamino)silane), adsorbed whole. 1 of its H is bonded to 1 Ru of the surface.", "structure_from": "r²SCAN+rVV10 in our DFT code relaxed it, after a search with a learned potential. It's the lowest structure found in which the adsorbate stays whole, but the search also met a lower product of a reaction. In that functional it lies at -1.07 eV from the clean slab and the free adsorbate.", "series": ["Core levels after adsorption of the monoaminosilanes on bare Ru(0001), changing the amino group", "Core levels after adsorption of SiH3(NiPr2) on the close-packed faces of bare metals, changing the metal", "Core levels after adsorption of SiH3(NiPr2) on the metals, nitrides and oxides that meet in selective deposition, changing the surface", "Core levels after adsorption of SiH3(NiPr2) on Ru(0001), changing how the surface is ended"], "slab": "The slab was cut from the bulk crystal, with 4 atomic layers. The lowest 2 are held at the bulk's places. Here its cell has 64 Ru, Si, 17 H, 6 C and N in all, on 1.01 nm², which makes 0.99 of the added species per nm².", "definition": "A binding energy is the energy that takes one electron out of that atom's core shell, with the other electrons relaxed and the nuclei held, as in the main line of an X-ray photoelectron spectrum (XPS). It counts from the Fermi level. For a shift from a gas, the clean face's work function is added. A shift is this line less the other, so that a positive one is a higher binding energy. Its initial-state part is the change in the depth of the shell's Kohn–Sham level without a hole, and its final-state part is the rest, which is negative where the hole is better screened. Satellites, multiplets and vibrations are left out.", "method": "Plane-wave PAW DFT in VASP 6.6.1, in r²SCAN, RPBE and PBEsol, all on that one structure, with a cutoff of 450 eV, real-space projectors, Gaussian smearing of 0.15 eV, a shifted 3×3 mesh, and the Coulomb kernel cut off across the vacuum. The PAW files are Ru, Si_GW, H, C and N_GW. Each energy is the difference of two self-consistent total energies, with and without the hole (ΔSCF). The hole is spherical and has no spin, and the rest of the core is frozen. The runs have no spin. The electron goes to the Fermi level. Our own classical correction, for a charge and its mirror image with the calculated dipole, takes out the repulsion of the hole's periodic images. Charges are Bader's, from critic2, and count the hole's own. They're only a rough guide to a shift, since a hole makes its atom's basin swell, and the border between two atoms of one element moves easily. So a species' gain of Bader electrons overstates what the hole draws from the slab, most of all where its atom is bonded to the surface. A bond here is a distance within about 0.4 Å of the sum of two covalent radii.", "scale": "The calculation gives only differences, so each functional is made to match one measured line of each element, which no shift depends on: Si 2p3/2 at 107.1 eV in SiH4 gas (our estimate from the 107.3 eV that Ozaki et al., 2016 give for Si 2p, which we take for the doublet's centre); N 1s at 405.52 eV in NH3 gas (as given by Jana and Herbert, 2023); C 1s at 290.84 eV in CH4 gas (as given by Wang and Chong, 2025); Ru 3d5/2 at 280 eV from the Fermi level in ruthenium (as given by the X-Ray Data Booklet).", "known_errors": "Our lab check was on faces of metals, clean and with atoms or small molecules. r²SCAN missed 19 measured shifts of the substrate's own top atoms by 0.07 eV on average, or 20% of their mean size (RPBE by 0.06 eV and PBEsol by 0.06 eV), and by 0.1 at most, and had the right sign in 15 of the 15 of 0.2 eV or more. It missed 34 binding energies by 0.20 eV on average, or 0.05% (RPBE by 0.26 eV and PBEsol by 0.27 eV), and by 0.7 at most. In a change of those from one species or surface to another it missed by 0.29 eV, or 23% of the changes' mean size. That met our own marks. It had no case like this one, with such a species on this sort of substrate, so these values' errors may be larger. On the molecules by which we chose the PAW files, r²SCAN's shifts differed on average from those of all-electron PySCF, whose whole core relaxes, by 0.18 eV for Si (7%; 6 molecules; 0.11 eV in the final-state part alone), 0.04 eV for N (1%; 8 molecules; 0.02 eV in the final-state part alone), 0.05 eV for C (1%; 10 molecules; 0.03 eV in the final-state part alone) and 0.34 eV for Ru (5%; 3 molecules; 0.07 eV in the final-state part alone). In tests on Al, Cu or Ru, a line moved by 0.02 eV on average and 0.07 at most with the holes twice as far apart, at the same coverage (6 holes, in PBEsol); by 0.01 eV on average and 0.02 at most with a finer k-mesh (6 holes, in PBEsol); by 0.04 eV on average and 0.14 at most with a cutoff of 600 eV and exact projectors (6 holes, in r²SCAN). At the top of a tall species the holes' distance moved one by 0.11 eV. No thicker slab of a metal was tested. No shift of a surface species from a free molecule was checked against measurements, and such a one also has the error of the face's vacuum level. The lines are for this coverage, and include the field of the species in the other cells. In three PBEsol tests outside metals, a quarter of the coverage moved a line by 0.14 to 0.37 eV, or 14 to 27% of the species' change to the vacuum level. A line also depends on its structure: bonds 0.02 Å shorter moved one molecule's Hf 4f by 0.22 eV.", "substrate": {"about": "Its own lines are of a hole in a supercell of 96 atoms of the bulk crystal, at the slab's calculated lattice. The scales' crystals have lattices of their own, so even a pure metal's line can differ a little from the one that sets its scale.", "binding_energy_eV": {"Ru 3d5/2": {"r²SCAN": 279.99, "RPBE": 280.0, "PBEsol": 279.99}}, "clean_face's_work_function_eV": {"r²SCAN": 5.05, "RPBE": 4.87, "PBEsol": 5.17}, "work_function_with_the_species_in_r²SCAN_eV": 4.21}, "lines": [{"line": "Si 2p3/2", "atom": "Si1", "which_is": "Si in SiH3(NiPr2), bonded to 3 H and N", "atoms_like_it_with_itself": 1, "bond_lengths_ang": {"H": [1.48, 1.48, 1.49], "N": [1.74]}, "height_over_the_clean_face's_outermost_heavy_atom_ang": 4.6, "doubt": "With a hole in every cell the work function is under 2 eV, so the species probably draws too many electrons. In one such test, putting the holes twice as far apart cut those by 30%, and the line by 0.11 eV. The hole draws much of an electron from the slab, although it lies over 4 Å above the surface. That state may be weak in a spectrum, whose main line would then lie higher.", "binding_energy_eV": {"r²SCAN": 101.04, "RPBE": 101.05, "PBEsol": 100.88}, "shifts": [{"from": "free SiH3(NiPr2)'s Si bonded to 3 H and N", "eV": {"r²SCAN": -0.33, "RPBE": -0.44, "PBEsol": -0.33}, "initial-state_part_in_r²SCAN_eV": 1.21, "final-state_part_in_r²SCAN_eV": -1.54}], "in_r²SCAN": {"bader_charge_without_and_with_the_hole_e": [2.71, 2.04], "species'_gain_of_bader_electrons_with_the_hole": 0.43, "correction_for_the_hole's_images_already_included_eV": -0.2}}, {"line": "N 1s", "atom": "N2", "which_is": "N in SiH3(NiPr2), bonded to 2 C and Si", "atoms_like_it_with_itself": 1, "bond_lengths_ang": {"C": [1.44, 1.48], "Si": [1.74]}, "height_over_the_clean_face's_outermost_heavy_atom_ang": 3.8, "binding_energy_eV": {"r²SCAN": 398.22, "RPBE": 398.23, "PBEsol": 398.26}, "shifts": [{"from": "free SiH3(NiPr2)'s N bonded to 2 C and Si", "eV": {"r²SCAN": -0.36, "RPBE": -0.49, "PBEsol": -0.37}, "initial-state_part_in_r²SCAN_eV": 1.67, "final-state_part_in_r²SCAN_eV": -2.03}], "in_r²SCAN": {"bader_charge_without_and_with_the_hole_e": [-1.53, -1.35], "species'_gain_of_bader_electrons_with_the_hole": 0.41, "correction_for_the_hole's_images_already_included_eV": -0.12}}, {"line": "C 1s", "atom": "C3", "which_is": "C in SiH3(NiPr2), bonded to H, N and 2 C", "atoms_like_it_with_itself": 1, "bond_lengths_ang": {"H": [1.12], "N": [1.48], "C": [1.52, 1.53]}, "height_over_the_clean_face's_outermost_heavy_atom_ang": 3.4, "binding_energy_eV": {"r²SCAN": 285.4, "RPBE": 285.38, "PBEsol": 285.34}, "shifts": [{"from": "free SiH3(NiPr2)'s C bonded to H, N and 2 C (the one at 291.40 eV in r²SCAN, 1.47, 1.53 and 1.53 Å from its heavy neighbours)", "eV": {"r²SCAN": -0.95, "RPBE": -1.08, "PBEsol": -0.95}, "initial-state_part_in_r²SCAN_eV": 1.25, "final-state_part_in_r²SCAN_eV": -2.2}], "in_r²SCAN": {"bader_charge_without_and_with_the_hole_e": [0.37, -0.71], "species'_gain_of_bader_electrons_with_the_hole": 0.42, "correction_for_the_hole's_images_already_included_eV": -0.08}}, {"line": "C 1s", "atom": "C4", "which_is": "C in SiH3(NiPr2), bonded to H, N and 2 C", "atoms_like_it_with_itself": 1, "bond_lengths_ang": {"H": [1.17], "N": [1.44], "C": [1.52, 1.52]}, "height_over_the_clean_face's_outermost_heavy_atom_ang": 3.1, "binding_energy_eV": {"r²SCAN": 285.35, "RPBE": 285.31, "PBEsol": 285.31}, "shifts": [{"from": "free SiH3(NiPr2)'s C bonded to H, N and 2 C", "eV": {"r²SCAN": -0.92, "RPBE": -1.07, "PBEsol": -0.91}, "initial-state_part_in_r²SCAN_eV": 1.75, "final-state_part_in_r²SCAN_eV": -2.67}], "in_r²SCAN": {"bader_charge_without_and_with_the_hole_e": [0.45, -0.68], "species'_gain_of_bader_electrons_with_the_hole": 0.5, "correction_for_the_hole's_images_already_included_eV": -0.04}}, {"line": "C 1s", "atom": "C5", "which_is": "C in SiH3(NiPr2), bonded to 3 H and C", "atoms_like_it_with_itself": 4, "bond_lengths_ang": {"H": [1.09, 1.1, 1.1], "C": [1.52]}, "height_over_the_clean_face's_outermost_heavy_atom_ang": 3.2, "binding_energy_eV": {"r²SCAN": 284.15, "RPBE": 284.16, "PBEsol": 284.05}, "shifts": [{"from": "free SiH3(NiPr2)'s C bonded to 3 H and C", "eV": {"r²SCAN": -1.11, "RPBE": -1.23, "PBEsol": -1.11}, "initial-state_part_in_r²SCAN_eV": 1.1, "final-state_part_in_r²SCAN_eV": -2.21}], "in_r²SCAN": {"bader_charge_without_and_with_the_hole_e": [-0.01, -1.14], "species'_gain_of_bader_electrons_with_the_hole": 0.38, "range_of_the_like_atoms'_initial-state_shifts_from_this_one_eV": [-0.14, 0.11], "correction_for_the_hole's_images_already_included_eV": -0.06}}, {"line": "Ru 3d5/2", "atom": "Ru6", "which_is": "surface Ru bonded to H and 9 Ru", "atoms_like_it_with_itself": 1, "bond_lengths_ang": {"H": [1.97], "Ru": "2.59 to 2.72"}, "height_over_the_clean_face's_outermost_heavy_atom_ang": 0.0, "binding_energy_eV": {"r²SCAN": 279.67, "RPBE": 279.67, "PBEsol": 279.7}, "shifts": [{"from": "the substrate's own line", "eV": {"r²SCAN": -0.32, "RPBE": -0.33, "PBEsol": -0.29}, "initial-state_part_in_r²SCAN_eV": -0.28, "final-state_part_in_r²SCAN_eV": -0.04}], "in_r²SCAN": {"bader_charge_without_and_with_the_hole_e": [-0.03, -0.3], "correction_for_the_hole's_images_already_included_eV": 0.0}}], "agreement_of_the_functionals": {"shifts_whose_sign_they_agree_on": 6, "shifts_whose_sign_they_disagree_on": 0, "their_mean_span": "0.11 eV, or 17% of the shifts' mean size"}, "clean_face's_top_atoms'_binding_energies_in_r²SCAN_eV": ["Ru bonded to 9 Ru, 0.0 Å deep: 279.65", "Ru bonded to 12 Ru, 2.0 Å deep: 280.16"], "structure": {"about": "In Å, with z along the outward normal. The atoms with lines are numbered, and the rest of the species and the slab's nearest atoms follow.", "cell_ang": [[10.788, 0.0, 0.0], [-5.394, 9.343, 0.0], [0.0, 0.0, 22.0]], "atoms": ["Si1 0.00 0.00 0.00", "N2 -1.49 -0.27 -0.87", "C3 -2.34 0.87 -1.26", "C4 -1.79 -1.53 -1.51", "C5 -1.56 2.17 -1.42", "Ru6 -1.62 -1.53 -4.62", "H 1.18 0.24 -0.88", "H 0.30 -1.15 0.88", "H -0.20 1.18 0.86", "C -3.53 1.10 -0.33", "C -0.82 -2.64 -1.16", "C -3.23 -1.99 -1.35", "H -1.31 2.62 -0.46", "H -0.63 2.02 -1.99", "H -2.17 2.89 -1.97", "H -2.74 0.61 -2.27", "H -3.17 1.40 0.65", "H -4.14 0.21 -0.21", "H -4.15 1.90 -0.73", "H -1.65 -1.34 -2.65", "H -0.93 -2.94 -0.12", "H 0.22 -2.37 -1.36", "H -1.05 -3.51 -1.79", "H -3.95 -1.29 -1.79", "H -3.36 -2.95 -1.87", "H -3.47 -2.13 -0.29", "Ru -2.98 0.82 -4.63", "Ru -2.97 -0.75 -6.69", "Ru -1.62 -3.09 -6.69", "Ru -0.27 -0.75 -6.69", "Ru -0.27 -3.88 -4.64", "Ru 1.09 -1.53 -4.64", "Ru -0.25 0.81 -4.64", "Ru -4.34 -1.53 -4.64", "Ru -2.98 -3.88 -4.64", "Ru -1.62 3.15 -4.63", "Ru -4.31 -6.20 -4.64", "Ru 1.07 -6.20 -4.64"]}, "run_times": ["the ground state of a slab in VASP, in PBEsol and then RPBE and then r²SCAN (89 atoms): 1,458 s on 16 vCPUs (Intel Xeon).", "a core hole of a slab in VASP, in PBEsol and then RPBE and then r²SCAN, 6 runs (89 atoms): 1,460 to 2,482 s each on 16 vCPUs (AMD EPYC)."]}